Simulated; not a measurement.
{"formula": "NaCdAs", "space_group": "Pnma", "property": "point defect", "of": {"defect": "interstitial Cd"}, "method": {"name": "r²SCAN supercell at one k-point, searched from several starting structures in PBEsol, corrected for its size, and set against HSE06's band edges", "program": "VASP 6.6.1, with our DFT code for the band edges and the permittivity, and pydefect 0.10.1 for the correction", "known_error": "This sort of defect wasn't checked systematically, but donors' levels deeper than 0.1 eV were 0.4 eV from measured ones on average, and anion vacancies' 0.6 eV; formation energies were 0.5 eV off for Schottky and Frenkel pairs, nearly all in halides, and a like calculation of neutral oxygen vacancies was 0.8 eV off; those tests had no host whose gap r²SCAN closes."}, "notes": ["Aligned by the mean electrostatic potential, HSE06's valence-band top lies 0.16 eV below r²SCAN's, and its conduction-band bottom 0.01 eV below r²SCAN's, whose gap is 0.08 eV with the supercell's settings. Unless it is said below, a deep level stays put while those edges move, so its depth changes by that edge's shift."], "caution": "Some of these results are doubtful; see the notes after them.", "structure": {"cell": {"a": 7.549, "b": 4.461, "c": 8.071}, "sites": [["Na", "4c", 0.018, 0.25, 0.1741], ["Cd", "4c", 0.1507, 0.25, 0.5749], ["As", "4c", 0.2782, 0.25, 0.8912]], "relaxed_in": "r²SCAN", "starting_structure": "a measured one from the Crystallography Open Database"}, "values": {"host_band_gap_eV": 0.23, "stable_charges": [2, 1, 0], "further_charges_may_be_stable": true, "transition_levels": [{"charges": "+2/+1", "above_valence_band_eV": 0.23, "below_conduction_band_eV": 0.01, "kind": "shallow donor"}, {"charges": "+1/0", "above_valence_band_eV": 0.23, "below_conduction_band_eV": 0.0, "kind": "shallow donor"}], "formation_energy_with_fermi_level_at_valence_band_top_eV": {"+2": 0.99, "+1": 1.22, "0": 1.45}, "formation_energy_with_fermi_level_in_mid_gap_eV": 1.23, "growth_for_these_energies": {"favours_the_defect": "most", "chemical_potentials_from_elements_at_0_K_eV": {"Cd": 0.0}, "in_equilibrium_with": ["elemental Cd"]}, "opposite_growth": {"chemical_potentials_from_elements_at_0_K_eV": {"Cd": -0.49}, "in_equilibrium_with": ["solid NaAs from the Materials Project"], "adds_to_formation_energy_eV": 0.49}}, "ground_state": {"method": "r²SCAN", "program": "our DFT code", "energy_above_hull_meV_per_atom": 0, "magnetic_order": "none"}, "notes_on_the_results": {"notes": ["Charges from +2 to 0 were calculated, in a supercell of 48 atoms whose images lie 11.1 Å apart. There, at one mean-value k-point, away from Γ, VASP relaxed seven defect structures with PBEsol, and then, with r²SCAN, the best at each charge that the defect held. A relaxation stops, often at its first step in the second functional, once it is predicted to gain under 4 meV more in the first or 8 meV in the second, and that gain is counted. One that runs out of steps may have up to 50 meV left. The size correction (after Kumagai and Oba) uses a static permittivity of 22, from our DFT code's perturbation theory with r²SCAN. That functional gives this crystal a direct gap of only 0.09 eV, so the permittivity is a rough one, from a coarse k-mesh that avoids the points of high symmetry.", "The level (+2/+1) is shallow: no deeper state of its electron was found by a search that began in PBEsol, and a hydrogen-like model with a calculated band mass of 0.056 free-electron masses binds it by under 0.01 eV. The level (+1/0) is shallow: no deeper state of its electron was found by a search that began in PBEsol, and a hydrogen-like model with a calculated band mass of 0.056 free-electron masses binds it by under 0.01 eV.", "At a charge of +2, it has 4 As at 2.66 to 2.96 Å, 1 Cd at 2.72 Å and 3 Na at 2.74 to 2.87 Å, and one Cd atom has moved 0.7 Å away from it.", "No run was made at a negative charge, since the search stops where PBEsol shows no level of the defect's own for more electrons, so such a state isn't ruled out.", "Only its likeliest places were calculated, so a lower one may have been missed. With so narrow a gap in r²SCAN the bands are far from parabolic, so the band mass is rough, and so is a shallow level's depth. Only the nearest neighbours are listed, so longer bonds may be left out.", "The remaining notes are on the crystal's structure and ground state.", "Learned potentials relaxed some other structures of this formula and put them higher, and DFT didn't calculate them, so one may still be lower.", "In r²SCAN, a gap as narrow as this crystal's is often half the real one, or less."]}, "run_times": {"this_property": ["Our DFT code, r²SCAN single point (12 atoms, 45 k-points): 13 s on 4 vCPUs (AMD EPYC).", "Our DFT code, HSE06 single point (12 atoms, 54 k-points): 41 s on 16 vCPUs (AMD EPYC).", "Our DFT code, HSE06 single point with band energies, 2 runs (12 atoms, 54 k-points, bands at 4 k-points): 80 to 98 s each on 16 vCPUs (AMD EPYC).", "Our DFT code, r²SCAN single point with band energies (12 atoms, 72 k-points, bands at 4 k-points): 19 s on 4 vCPUs (Intel Xeon).", "Our DFT code, r²SCAN DFPT permittivity and Born charges with their ground state (12 atoms, 45 k-points): 3.4 min on 16 vCPUs (AMD EPYC).", "Our DFT code, r²SCAN DFPT Γ-point phonons with their ground state (12 atoms, 45 k-points): 11 min on 16 vCPUs (AMD EPYC).", "pydefect, finite-size charge corrections, 7 runs: 2 to 3 s each on 4 vCPUs (Intel Xeon), summing to 16 s.", "Its runs, timed or not, include those on the perfect crystal, and any on an element, but not those behind its hull of competing phases."]}}